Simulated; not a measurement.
{"material": "amorphous SiO₂/largely crystalline HfO₂ with an oxide layer of Y", "family": "dipole layers between amorphous silica and largely crystalline hafnia", "design": {"dopant": "Y", "codopant": null, "share": 50}, "added_cations_1e14_per_cm2": {"Y": 7.26}, "method": "Learned potentials made this structure. NEP89 quenched the two films, and PET-MAD relaxed them, and then, with every mass set to 25 u, melted the middle of the stack at 5000 K, held it at 3200 K for 4.5 ps, cooled it to 1400 K in 9 ps and then to 100 K, and relaxed it. r²SCAN at 500 eV (PAW, Γ point, dipole correction) then relaxed it for up to 12 steps, towards 0.12 eV/Å. Atoms tagged 0 stayed where the potentials put them, and those tagged 2 moved as one body. The undoped stacks' and crystalline oxides' values were calculated beforehand in the DFT code, with the same PAW files. A threshold shift is the vacuum step of a blank, which is the same stack with a layer of HfO₂, less this stack's.", "check_against_measurements": "This method missed its check: for six elements, differences between mean shifts were 0.32 V off, where 0.25 was allowed and predicting no change gives 0.44. That supports a large change's direction, and not its size. The other quantities are unchecked. Measured with Y alone, in other stacks: −0.14 V for 0.1 nm of its oxide, and −0.22 V for 0.7 nm (Zheng et al., IEEE Transactions on Electron Devices, 2022).", "limits": "There is no silicon channel, gate metal or fixed charge, and the layer was put at the interface by hand. The potentials have no explicit long-range electrostatics. PET-MAD's energies favour large dipoles more than r²SCAN's do, so it probably exaggerates differences between layers. The slab's free faces can set its gap. The melt's height is fixed by an assumed volume for each oxide, which the added thickness mostly repeats.", "note": "This is one small glass. Its step scatters from glass to glass by 0.6 to 1.2 V, depending on the layer, so only the mean of many is a prediction. A state's shares are as the DFT code divides it among the atoms, and another division would give other shares.", "zero_of_the_shifts": "The blank only adds HfO₂ to HfO₂, which should shift nothing, yet its vacuum step lies 0.26 ± 0.05 V from that of the stack with no layer, for an unknown cause. So the zero of these shifts is unsure by about that much, and those from the blank were mostly more negative than the measured ones.", "threshold_shift_of_all_cells_V": {"mean": -0.468, "standard_error": 0.07, "cells": 128, "mean_from_the_stack_with_no_layer": -0.203}, "r2SCAN": {"vacuum_step_hafnia_less_silica_eV": -2.218, "slab_gap_eV": 4.193, "highest_filled_state_shares": {"O": 0.96, "Si": 0.03, "Hf": 0.0, "Y": 0.01}, "lowest_empty_state_shares": {"O": 0.42, "Si": 0.0, "Hf": 0.54, "Y": 0.03}, "threshold_shift_V": 0.36, "largest_force_left_eV_per_angstrom": 0.071, "dopants": {"Y": {"effective_coordination_number": 5.26, "oxygen_bond_angstrom": 2.265, "share_of_its_oxygens_on_Si": 0.48, "share_of_its_oxygens_on_Hf": 0.67}}, "Si_O_Si_bridges": 39, "oxygens_on_one_Si": 18, "O_O_bonds": 0}, "structure_from_the_learned_potentials": {"cell_angstrom": [10.5, 10.5, 29.0], "elements": "O O Si O Si O O O O O Si Si O O O O O O O Si O O Si O O O O O Si O O O O Si O Si O Si O O Si O O O Si O O O Si O Si Si Si Si Si O O O O O O O O O Si Si Si Si O Si O Si Hf O O O Hf Hf O O O O O O Hf Hf O O O O O O O O O O O O O O O Hf Hf O O Hf Hf O O Hf Hf O O O Hf O O Hf Hf Hf O Hf O O O O O Hf O O Hf Hf O Hf O O O O Hf Hf O O Hf Hf O O O O O Y O Y O O Y O O O Y Y Y O Y Y", "tags": "00010011011110000011101100110101000001010110010010111111110011111000000011221221212122212111122122222211211112222122112211212112221121111212111211111111111111111111", "positions_angstrom": [[3.497, 2.172, 6.227], [4.709, 10.22, 8.554], [0.591, 2.062, 8.589], [7.44, 2.571, 9.29], [2.102, 1.363, 6.237], [1.678, 7.81, 5.129], [0.858, 2.174, 10.186], [2.995, 3.517, 11.282], [9.574, 1.588, 8.245], [8.627, 0.602, 10.579], [6.857, 4.013, 9.698], [9.213, 5.396, 11.422], [5.554, 3.942, 10.669], [1.025, 2.388, 5.571], [9.637, 4.157, 6.32], [4.038, 8.484, 5.781], [7.383, 0.137, 8.196], [5.687, 0.768, 6.387], [4.91, 7.971, 10.674], [4.189, 4.618, 11.262], [10.051, 6.23, 10.333], [10.448, 8.305, 8.862], [4.553, 1.016, 9.513], [7.956, 4.749, 10.611], [1.365, 6.654, 7.509], [8.922, 6.267, 7.94], [8.012, 7.866, 9.792], [2.348, 7.884, 9.778], [2.509, 8.99, 5.887], [9.562, 0.592, 13.222], [2.26, 10.498, 5.362], [3.148, 1.069, 10.272], [4.19, 7.248, 8.158], [8.236, 1.189, 9.064], [9.948, 6.637, 5.594], [6.011, 10.142, 7.528], [7.526, 5.428, 5.9], [3.848, 7.25, 9.746], [5.747, 3.474, 6.302], [9.506, 10.417, 18.064], [4.978, 2.168, 6.841], [8.456, 6.41, 12.487], [10.085, 4.363, 12.271], [4.911, 2.234, 8.484], [9.001, 5.64, 6.448], [7.497, 9.514, 12.481], [5.216, 6.1, 6.262], [1.629, 1.094, 7.785], [2.214, 2.106, 11.098], [0.963, 3.523, 7.948], [5.698, 1.389, 12.293], [9.322, 7.191, 9.209], [1.081, 7.5, 18.128], [5.046, 5.936, 14.133], [9.559, 10.472, 14.84], [3.702, 5.697, 10.186], [3.846, 5.968, 15.255], [1.826, 1.595, 12.579], [6.573, 4.87, 8.354], [2.074, 9.091, 7.44], [7.291, 1.606, 12.667], [5.636, 1.052, 10.725], [4.486, 9.483, 15.341], [6.232, 5.493, 18.266], [8.314, 0.387, 12.157], [6.244, 4.941, 6.747], [4.938, 7.596, 6.789], [1.471, 7.997, 8.435], [6.199, 8.6, 7.062], [1.042, 6.544, 5.91], [1.518, 5.007, 5.627], [0.704, 3.779, 6.346], [8.07, 6.432, 18.184], [7.688, 2.48, 16.88], [6.225, 6.448, 22.056], [9.725, 3.925, 21.866], [6.162, 4.046, 19.732], [7.975, 5.333, 22.348], [7.971, 9.212, 23.802], [2.985, 4.616, 17.863], [6.225, 3.924, 21.864], [8.047, 5.221, 20.208], [2.725, 6.447, 22.058], [8.021, 10.432, 20.233], [4.474, 5.334, 22.348], [0.973, 0.085, 22.334], [7.978, 6.773, 23.868], [7.719, 2.695, 19.766], [9.724, 1.204, 22.048], [4.717, 7.884, 19.802], [8.69, 3.547, 14.675], [7.734, 8.099, 19.281], [9.281, 4.785, 17.947], [4.472, 9.213, 23.806], [4.475, 6.772, 23.871], [1.08, 3.063, 16.848], [6.222, 9.176, 21.852], [4.473, 3.959, 23.817], [9.725, 6.45, 22.046], [4.472, 1.517, 23.863], [9.725, 9.179, 21.85], [6.225, 7.922, 23.438], [2.842, 3.582, 19.577], [4.411, 10.453, 20.214], [2.725, 9.174, 21.852], [9.584, 3.365, 16.523], [9.573, 3.859, 19.764], [1.687, 6.846, 16.776], [2.33, 1.7, 18.83], [0.974, 5.333, 22.347], [9.725, 7.921, 23.433], [0.975, 3.959, 23.819], [0.974, 1.516, 23.865], [6.328, 5.023, 14.604], [2.725, 7.922, 23.439], [2.724, 1.2, 22.046], [7.946, 10.138, 15.104], [6.143, 9.359, 14.373], [9.725, 2.666, 23.446], [6.224, 2.666, 23.444], [2.283, 3.464, 14.493], [0.88, 1.059, 17.557], [7.973, 3.959, 23.82], [0.102, 4.937, 15.395], [2.723, 3.923, 21.863], [9.896, 2.296, 18.492], [5.128, 0.123, 13.156], [4.473, 0.084, 22.332], [0.97, 6.772, 23.868], [6.224, 1.2, 22.05], [7.963, 1.221, 18.412], [2.836, 9.182, 19.675], [7.974, 1.517, 23.866], [9.626, 9.214, 19.647], [3.69, 9.262, 17.851], [4.809, 2.728, 19.12], [10.077, 7.328, 18.717], [0.973, 9.212, 23.805], [2.04, 4.731, 15.992], [7.974, 0.087, 22.333], [8.047, 6.885, 16.328], [4.351, 5.046, 20.193], [6.112, 9.274, 19.758], [2.724, 2.666, 23.442], [5.826, 7.424, 13.804], [6.324, 0.074, 18.182], [10.072, 1.352, 15.677], [4.888, 2.013, 15.874], [1.2, 9.143, 17.912], [2.411, 8.978, 15.936], [2.355, 0.657, 16.216], [4.186, 6.435, 18.303], [4.513, 5.399, 12.67], [0.99, 4.43, 20.052], [4.33, 0.982, 17.697], [5.006, 2.603, 13.082], [0.226, 9.396, 15.05], [2.177, 7.236, 19.312], [0.264, 2.917, 13.602], [6.831, 7.678, 11.465], [3.419, 1.573, 14.358], [0.947, 10.072, 20.223], [8.566, 5.794, 14.567], [6.59, 2.868, 14.864]]}, "structure_after_r2SCAN": {"cell_angstrom": [10.5, 10.5, 29.0], "elements": "O O Si O Si O O O O O Si Si O O O O O O O Si O O Si O O O O O Si O O O O Si O Si O Si O O Si O O O Si O O O Si O Si Si Si Si Si O O O O O O O O O Si Si Si Si O Si O Si Hf O O O Hf Hf O O O O O O Hf Hf O O O O O O O O O O O O O O O Hf Hf O O Hf Hf O O Hf Hf O O O Hf O O Hf Hf Hf O Hf O O O O O Hf O O Hf Hf O Hf O O O O Hf Hf O O Hf Hf O O O O O Y O Y O O Y O O O Y Y Y O Y Y", "tags": "00010011011110000011101100110101000001010110010010111111110011111000000011221221212122212111122122222211211112222122112211212112221121111212111211111111111111111111", "positions_angstrom": [[3.497, 2.172, 6.227], [4.709, 10.22, 8.554], [0.591, 2.062, 8.589], [7.494, 2.602, 9.367], [2.102, 1.363, 6.237], [1.678, 7.81, 5.129], [0.829, 2.136, 10.18], [2.92, 3.452, 11.27], [9.574, 1.588, 8.245], [8.606, 0.531, 10.547], [6.808, 4.017, 9.706], [9.202, 5.358, 11.382], [5.482, 3.895, 10.635], [1.025, 2.388, 5.571], [9.637, 4.157, 6.32], [4.038, 8.484, 5.781], [7.383, 0.137, 8.196], [5.687, 0.768, 6.387], [4.904, 7.857, 10.681], [4.105, 4.554, 11.219], [10.049, 6.169, 10.287], [10.448, 8.305, 8.862], [4.549, 1.008, 9.492], [7.788, 4.911, 10.649], [1.365, 6.654, 7.509], [8.922, 6.267, 7.94], [8.03, 7.866, 9.793], [2.34, 7.876, 9.783], [2.509, 8.99, 5.887], [9.517, 0.334, 13.125], [2.26, 10.498, 5.362], [3.148, 1.027, 10.248], [4.19, 7.248, 8.158], [8.236, 1.189, 9.064], [9.948, 6.637, 5.594], [6.011, 10.142, 7.528], [7.526, 5.428, 5.9], [3.819, 7.2, 9.735], [5.747, 3.474, 6.302], [9.359, 10.051, 17.886], [4.978, 2.168, 6.841], [8.573, 6.377, 12.51], [9.99, 4.186, 12.122], [4.911, 2.234, 8.484], [9.001, 5.64, 6.448], [7.404, 9.331, 12.37], [5.216, 6.1, 6.262], [1.629, 1.094, 7.785], [2.185, 2.025, 11.068], [0.963, 3.523, 7.948], [5.647, 1.217, 12.248], [9.331, 7.186, 9.2], [0.932, 7.212, 17.914], [4.992, 5.787, 14.097], [9.507, 10.183, 14.712], [3.621, 5.64, 10.146], [3.837, 5.868, 15.264], [1.768, 1.442, 12.506], [6.573, 4.87, 8.354], [2.074, 9.091, 7.44], [7.232, 1.39, 12.669], [5.658, 0.994, 10.667], [4.45, 9.332, 15.242], [6.078, 5.158, 18.071], [8.248, 0.192, 12.087], [6.244, 4.941, 6.747], [4.938, 7.596, 6.789], [1.471, 7.997, 8.435], [6.199, 8.6, 7.062], [1.042, 6.544, 5.91], [1.518, 5.007, 5.627], [0.704, 3.779, 6.346], [7.917, 6.086, 18.043], [7.576, 2.155, 16.712], [6.053, 6.062, 21.856], [9.553, 3.539, 21.666], [5.989, 3.698, 19.522], [7.802, 4.947, 22.148], [7.798, 8.826, 23.602], [2.857, 4.326, 17.715], [6.052, 3.538, 21.664], [7.884, 4.861, 20.02], [2.552, 6.061, 21.858], [7.849, 10.087, 20.04], [4.302, 4.948, 22.148], [0.801, -0.301, 22.134], [7.805, 6.387, 23.668], [7.563, 2.344, 19.565], [9.551, 0.818, 21.848], [4.555, 7.512, 19.659], [8.579, 3.27, 14.532], [7.577, 7.738, 19.145], [9.138, 4.455, 17.773], [4.3, 8.827, 23.606], [4.302, 6.386, 23.671], [0.974, 2.764, 16.699], [6.049, 8.79, 21.652], [4.3, 3.573, 23.617], [9.552, 6.064, 21.846], [4.3, 1.131, 23.663], [9.552, 8.793, 21.65], [6.053, 7.536, 23.238], [2.704, 3.24, 19.387], [4.25, 10.096, 20.002], [2.552, 8.788, 21.652], [9.47, 3.03, 16.362], [9.415, 3.494, 19.567], [1.518, 6.542, 16.567], [2.196, 1.338, 18.652], [0.801, 4.947, 22.147], [9.552, 7.535, 23.233], [0.803, 3.573, 23.619], [0.801, 1.13, 23.665], [6.249, 4.819, 14.505], [2.552, 7.536, 23.239], [2.551, 0.814, 21.846], [7.91, 9.838, 15.0], [6.092, 9.166, 14.252], [9.552, 2.28, 23.246], [6.051, 2.28, 23.244], [2.233, 3.266, 14.365], [0.754, 0.677, 17.389], [7.8, 3.573, 23.62], [-0.014, 4.612, 15.231], [2.55, 3.537, 21.663], [9.771, 1.937, 18.315], [5.036, -0.06, 13.047], [4.3, -0.302, 22.132], [0.797, 6.386, 23.668], [6.051, 0.814, 21.85], [7.818, 0.868, 18.22], [2.681, 8.823, 19.483], [7.801, 1.131, 23.666], [9.44, 8.864, 19.47], [3.614, 8.77, 17.658], [4.656, 2.38, 18.898], [9.931, 7.038, 18.5], [0.8, 8.826, 23.605], [1.894, 4.434, 15.888], [7.801, -0.299, 22.133], [7.916, 6.627, 16.219], [4.2, 4.673, 20.014], [5.94, 8.906, 19.558], [2.552, 2.28, 23.242], [5.79, 7.237, 13.747], [6.185, -0.285, 17.985], [9.991, 1.052, 15.564], [4.76, 1.791, 15.778], [1.127, 8.851, 17.702], [2.375, 8.639, 15.726], [2.271, 0.325, 16.067], [4.044, 6.166, 18.046], [4.393, 5.294, 12.65], [0.829, 4.068, 19.863], [4.194, 0.61, 17.496], [4.929, 2.426, 13.012], [0.179, 9.118, 14.931], [2.006, 6.901, 19.103], [0.177, 2.76, 13.472], [6.828, 7.432, 11.391], [3.33, 1.324, 14.241], [0.775, 9.71, 20.026], [8.483, 5.55, 14.488], [6.463, 2.665, 14.779]]}, "run_times": ["melt and quench of 2 cells with the learned potential PET-MAD, 64 runs (164 atoms): 2,638 to 8,267 s each on 4 vCPUs (AMD EPYC, Intel Xeon).", "r²SCAN relaxation, 128 runs (164 atoms): 107 to 719 s each on 16 vCPUs (AMD EPYC, Intel Xeon).", "HSE06 single point, 4 runs (164 atoms): 399 to 619 s each on 16 vCPUs (AMD EPYC, Intel Xeon)."]}